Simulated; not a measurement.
{"material": "amorphous SiO₂/largely crystalline HfO₂ with an oxide layer of 75% Sc and 25% C", "family": "dipole layers between amorphous silica and largely crystalline hafnia", "design": {"dopant": "Sc", "codopant": "C", "share": 25}, "added_cations_1e14_per_cm2": {"C": 1.81, "Sc": 5.44}, "method": "Learned potentials made this structure. NEP89 quenched the two films, and PET-MAD relaxed them, and then, with every mass set to 25 u, melted the middle of the stack at 5000 K, held it at 3200 K for 4.5 ps, cooled it to 1400 K in 9 ps and then to 100 K, and relaxed it. r²SCAN at 500 eV (PAW, Γ point, dipole correction) then relaxed it for up to 12 steps, towards 0.12 eV/Å. Atoms tagged 0 stayed where the potentials put them, and those tagged 2 moved as one body. The undoped stacks' and crystalline oxides' values were calculated beforehand in the DFT code, with the same PAW files. A threshold shift is the vacuum step of a blank, which is the same stack with a layer of HfO₂, less this stack's. In trials with C alone, no chain of bonds joined the silica to the hafnia in 12 of 16 cells. The shift of such a cell is that of two separate faces with the oxide between them, and not of a bonded gate stack. About half of the carbon was free CO₂.", "check_against_measurements": "This method missed its check: for six elements, differences between mean shifts were 0.32 V off, where 0.25 was allowed and predicting no change gives 0.44. That supports a large change's direction, and not its size. The other quantities are unchecked. No measured shift was compared for C. Measured with Sc alone, in other stacks: −0.05 V for a whole film of its oxide, with fixed charge taken out (Adachi et al., ECS Transactions 11(4), 157, 2007).", "limits": "There is no silicon channel, gate metal or fixed charge, and the layer was put at the interface by hand. The potentials have no explicit long-range electrostatics. PET-MAD's energies favour large dipoles more than r²SCAN's do, so it probably exaggerates differences between layers. The slab's free faces can set its gap. The melt's height is fixed by an assumed volume for each oxide, which the added thickness mostly repeats.", "note": "This is one small glass. Its step scatters from glass to glass by 0.6 to 1.2 V, depending on the layer, so only the mean of many is a prediction. A state's shares are as the DFT code divides it among the atoms, and another division would give other shares.", "zero_of_the_shifts": "The blank only adds HfO₂ to HfO₂, which should shift nothing, yet its vacuum step lies 0.26 ± 0.05 V from that of the stack with no layer, for an unknown cause. So the zero of these shifts is unsure by about that much, and those from the blank were mostly more negative than the measured ones. This layer's mean shift is negative from the blank and positive from the stack with no layer, so the calculation doesn't show which way it moves a threshold.", "threshold_shift_of_all_cells_V": {"mean": -0.112, "standard_error": 0.085, "cells": 128, "mean_from_the_stack_with_no_layer": 0.152}, "r2SCAN": {"vacuum_step_hafnia_less_silica_eV": -1.372, "slab_gap_eV": 4.314, "highest_filled_state_shares": {"O": 0.95, "Si": 0.0, "Hf": 0.05, "Sc": 0.0, "C": 0.0}, "lowest_empty_state_shares": {"O": 0.4, "Si": 0.0, "Hf": 0.58, "Sc": 0.02, "C": 0.0}, "threshold_shift_V": -0.288, "largest_force_left_eV_per_angstrom": 0.1, "dopants": {"C": {"effective_coordination_number": 2.46, "oxygen_bond_angstrom": 1.222, "share_of_its_oxygens_on_Si": 0.0, "share_of_its_oxygens_on_Hf": 0.2}, "Sc": {"effective_coordination_number": 4.78, "oxygen_bond_angstrom": 2.07, "share_of_its_oxygens_on_Si": 0.29, "share_of_its_oxygens_on_Hf": 0.67}}, "Si_O_Si_bridges": 45, "oxygens_on_one_Si": 6, "O_O_bonds": 0}, "structure_from_the_learned_potentials": {"cell_angstrom": [10.5, 10.5, 29.0], "elements": "O O O O O O Si O O O O Si O Si O O O O O O Si Si O O O Si O O Si Si O O Si O O O Si Si O O O Si O Si O Si O O O O O Si Si Si O O Si Si O Si O Si O Si O O O Si O O O Si O Hf Hf O O Hf O Hf Hf O O Hf O O Hf O O O O O Hf Hf Hf O O O O O O Hf O Hf O O O Hf O Hf O Hf Hf Hf O O Hf O O O O O O Hf O O O O O O O O Hf O O O Hf Hf O O Hf Hf O O Sc O O O O Sc Sc O O C C O Sc O Sc O O Sc O O O", "tags": "011100101001001010101011100101000010110010110100011001110010010011011101122211221122222221111111222122221222111221111121211112221121122121222111111111111111111111111", "positions_angstrom": [[5.513, 0.102, 5.474], [9.58, 0.526, 9.649], [0.047, 6.407, 12.126], [6.267, 6.97, 10.164], [1.048, 9.253, 6.237], [4.401, 6.578, 8.362], [4.371, 3.539, 9.654], [0.268, 1.223, 5.432], [5.424, 0.41, 12.582], [9.171, 1.807, 7.418], [7.974, 6.078, 5.304], [2.166, 9.586, 14.275], [6.774, 4.021, 6.283], [9.333, 6.546, 8.046], [8.011, 0.238, 11.844], [2.059, 8.61, 8.551], [9.505, 8.716, 11.042], [5.366, 3.629, 8.364], [9.416, 6.526, 9.664], [2.837, 3.448, 8.924], [5.14, 7.67, 9.265], [8.251, 4.642, 6.083], [2.785, 5.885, 12.629], [8.052, 6.652, 11.983], [1.593, 0.032, 15.427], [6.03, 10.327, 8.488], [4.247, 4.987, 6.32], [6.282, 0.004, 10.049], [10.263, 1.562, 8.571], [2.501, 8.564, 10.058], [8.074, 7.434, 7.491], [4.642, 2.486, 6.065], [9.298, 1.867, 5.798], [9.106, 3.44, 5.361], [0.011, 0.463, 12.069], [2.879, 0.58, 5.972], [6.5, 10.213, 11.624], [1.537, 6.018, 11.603], [4.71, 0.629, 7.947], [7.489, 8.835, 5.377], [2.46, 0.249, 13.012], [4.408, 0.924, 6.357], [1.83, 7.239, 10.617], [1.556, 0.554, 11.709], [7.22, 0.104, 7.434], [4.238, 5.166, 12.309], [5.75, 8.758, 8.25], [9.016, 5.047, 7.472], [2.831, 7.26, 6.416], [2.01, 2.065, 11.221], [1.966, 9.958, 10.629], [1.318, 0.357, 6.353], [1.547, 7.996, 7.143], [1.66, 3.25, 10.049], [4.292, 3.826, 13.242], [1.399, 4.603, 10.851], [7.268, 7.373, 6.058], [4.265, 6.544, 6.74], [6.404, 8.667, 12.13], [5.257, 3.793, 6.752], [1.049, 0.831, 7.89], [6.518, 7.1, 11.756], [5.643, 7.14, 6.098], [7.098, 10.354, 5.822], [4.646, 2.335, 10.668], [4.098, 8.438, 10.258], [0.276, 7.023, 7.426], [9.376, 10.333, 11.102], [5.466, 6.208, 12.606], [0.259, 2.867, 9.359], [8.124, 0.929, 5.16], [9.398, 7.098, 11.189], [0.523, 5.106, 18.036], [0.497, 1.978, 23.409], [0.498, 7.233, 23.407], [5.75, 3.132, 23.831], [4.289, 1.636, 14.607], [6.035, 3.746, 18.576], [9.251, 8.383, 23.832], [9.248, 9.818, 22.303], [9.203, 4.067, 18.347], [0.88, 10.298, 18.034], [2.242, 8.381, 23.833], [7.497, 7.235, 23.412], [7.497, 0.729, 21.823], [3.997, 0.729, 21.82], [2.248, 4.567, 22.31], [5.748, 8.382, 23.84], [9.248, 5.941, 23.781], [5.622, 4.89, 20.208], [7.495, 4.979, 18.129], [2.224, 10.052, 20.203], [5.746, 9.009, 17.986], [0.697, 0.953, 19.708], [7.344, 0.66, 19.586], [7.686, 9.035, 18.595], [7.501, 3.455, 22.016], [3.998, 5.98, 21.825], [0.501, 5.972, 21.828], [9.307, 0.117, 19.949], [0.499, 3.446, 22.018], [3.997, 7.231, 23.412], [5.745, 0.691, 23.777], [2.246, 9.816, 22.302], [3.861, 9.989, 18.165], [0.497, 8.696, 22.009], [2.25, 5.939, 23.782], [5.749, 4.572, 22.306], [5.641, 8.706, 16.073], [4.028, 0.787, 19.75], [6.455, 0.5, 17.668], [5.747, 9.82, 22.308], [9.251, 4.57, 22.309], [9.478, 9.225, 17.732], [2.406, 7.287, 19.8], [9.524, 4.826, 20.164], [4.137, 3.46, 15.577], [5.708, 9.949, 20.129], [2.246, 3.128, 23.838], [5.598, 2.043, 19.709], [3.998, 3.454, 22.021], [0.154, 7.964, 18.88], [2.219, 4.82, 20.132], [3.982, 5.916, 19.642], [2.495, 2.055, 19.562], [9.246, 0.688, 23.776], [3.998, 8.703, 22.023], [0.497, 0.722, 21.824], [5.86, 3.059, 16.586], [7.895, 2.453, 18.639], [7.496, 5.981, 21.828], [4.548, 7.341, 18.226], [2.219, 8.705, 18.413], [9.248, 3.13, 23.836], [5.746, 5.94, 23.78], [8.975, 3.544, 16.198], [7.498, 1.985, 23.405], [0.594, 6.188, 19.748], [7.497, 8.703, 22.021], [2.246, 0.686, 23.774], [3.996, 1.981, 23.406], [7.557, 1.651, 16.42], [0.24, 2.46, 18.389], [2.128, 7.641, 16.677], [2.074, 3.646, 18.341], [9.609, 8.036, 16.228], [4.05, 4.443, 18.207], [9.506, 3.45, 12.462], [2.495, 2.82, 16.557], [4.084, 1.906, 12.534], [4.031, 7.334, 15.904], [7.021, 0.725, 14.883], [7.732, 3.434, 10.971], [10.034, 3.832, 15.406], [8.617, 3.443, 11.72], [10.339, 5.035, 15.178], [0.742, 1.396, 16.418], [0.187, 2.83, 14.993], [0.522, 7.092, 15.396], [4.047, 5.459, 15.458], [4.31, 4.841, 10.697], [5.281, 10.375, 14.642], [9.252, 0.574, 16.783], [1.18, 8.345, 13.984], [3.653, 8.987, 14.545]]}, "structure_after_r2SCAN": {"cell_angstrom": [10.5, 10.5, 29.0], "elements": "O O O O O O Si O O O O Si O Si O O O O O O Si Si O O O Si O O Si Si O O Si O O O Si Si O O O Si O Si O Si O O O O O Si Si Si O O Si Si O Si O Si O Si O O O Si O O O Si O Hf Hf O O Hf O Hf Hf O O Hf O O Hf O O O O O Hf Hf Hf O O O O O O Hf O Hf O O O Hf O Hf O Hf Hf Hf O O Hf O O O O O O Hf O O O O O O O O Hf O O O Hf Hf O O Hf Hf O O Sc O O O O Sc Sc O O C C O Sc O Sc O O Sc O O O", "tags": "011100101001001010101011100101000010110010110100011001110010010011011101122211221122222221111111222122221222111221111121211112221121122121222111111111111111111111111", "positions_angstrom": [[5.513, 0.102, 5.474], [9.692, 0.548, 9.704], [0.051, 6.432, 12.136], [6.348, 7.024, 10.105], [1.048, 9.253, 6.237], [4.401, 6.578, 8.362], [4.357, 3.587, 9.643], [0.268, 1.223, 5.432], [5.743, 0.686, 12.614], [9.171, 1.807, 7.418], [7.974, 6.078, 5.304], [2.729, 10.023, 14.318], [6.774, 4.021, 6.283], [9.333, 6.546, 8.046], [8.177, 0.313, 11.83], [2.059, 8.61, 8.551], [9.601, 8.74, 11.043], [5.366, 3.629, 8.364], [9.417, 6.547, 9.664], [2.837, 3.448, 8.924], [5.155, 7.663, 9.253], [8.251, 4.642, 6.083], [2.794, 5.934, 12.569], [8.07, 6.747, 11.979], [2.155, 0.574, 15.384], [6.03, 10.327, 8.488], [4.247, 4.987, 6.32], [6.341, 0.114, 10.022], [10.263, 1.562, 8.571], [2.534, 8.614, 10.056], [8.074, 7.434, 7.491], [4.642, 2.486, 6.065], [9.298, 1.867, 5.798], [9.106, 3.44, 5.361], [0.223, 0.396, 12.142], [2.879, 0.58, 5.972], [6.652, 10.366, 11.584], [1.527, 6.074, 11.578], [4.71, 0.629, 7.947], [7.489, 8.835, 5.377], [2.798, 0.546, 12.925], [4.408, 0.924, 6.357], [1.794, 7.349, 10.655], [1.738, 0.664, 11.692], [7.22, 0.104, 7.434], [4.283, 5.366, 12.208], [5.75, 8.758, 8.25], [9.016, 5.047, 7.472], [2.831, 7.26, 6.416], [1.942, 2.182, 11.151], [2.144, 10.058, 10.618], [1.318, 0.357, 6.353], [1.547, 7.996, 7.143], [1.611, 3.32, 9.995], [4.513, 4.116, 13.218], [1.375, 4.707, 10.749], [7.268, 7.373, 6.058], [4.265, 6.544, 6.74], [6.483, 8.823, 12.035], [5.257, 3.793, 6.752], [1.049, 0.831, 7.89], [6.573, 7.255, 11.686], [5.643, 7.14, 6.098], [7.098, 10.354, 5.822], [4.643, 2.428, 10.701], [4.124, 8.404, 10.261], [0.276, 7.023, 7.426], [9.554, 10.351, 11.158], [5.444, 6.458, 12.504], [0.229, 2.934, 9.268], [8.124, 0.929, 5.16], [9.432, 7.132, 11.185], [1.208, 6.046, 17.796], [1.23, 2.921, 23.252], [1.231, 8.176, 23.25], [6.483, 4.074, 23.674], [4.792, 2.091, 14.651], [6.72, 4.599, 18.372], [9.985, 9.325, 23.675], [9.982, 10.76, 22.146], [9.889, 4.939, 18.158], [1.572, 11.175, 17.923], [2.976, 9.323, 23.676], [8.23, 8.177, 23.255], [8.23, 1.671, 21.666], [4.73, 1.671, 21.664], [2.981, 5.51, 22.154], [6.481, 9.325, 23.683], [9.981, 6.883, 23.624], [6.364, 5.749, 20.033], [8.185, 5.827, 17.88], [2.951, 10.958, 20.059], [6.487, 9.794, 17.917], [1.411, 1.858, 19.563], [8.068, 1.54, 19.422], [8.418, 9.888, 18.53], [8.234, 4.398, 21.859], [4.731, 6.922, 21.668], [1.234, 6.914, 21.671], [10.031, 1.019, 19.816], [1.232, 4.388, 21.861], [4.73, 8.173, 23.255], [6.478, 1.633, 23.62], [2.98, 10.758, 22.145], [4.604, 10.783, 18.038], [1.231, 9.638, 21.852], [2.984, 6.881, 23.625], [6.482, 5.514, 22.149], [6.384, 9.385, 16.016], [4.749, 1.657, 19.587], [7.175, 1.29, 17.515], [6.48, 10.762, 22.151], [9.985, 5.512, 22.152], [10.182, 10.051, 17.632], [3.15, 8.156, 19.667], [10.247, 5.715, 19.97], [4.74, 4.08, 15.395], [6.425, 10.842, 19.991], [2.979, 4.07, 23.682], [6.305, 2.91, 19.512], [4.731, 4.396, 21.864], [0.887, 8.874, 18.831], [2.898, 5.688, 19.964], [4.697, 6.741, 19.508], [3.219, 2.927, 19.363], [9.98, 1.631, 23.619], [4.732, 9.645, 21.866], [1.23, 1.664, 21.667], [6.501, 3.808, 16.412], [8.591, 3.325, 18.473], [8.23, 6.924, 21.671], [5.371, 8.091, 18.133], [2.913, 9.585, 18.314], [9.981, 4.073, 23.679], [6.479, 6.883, 23.623], [9.648, 4.248, 16.029], [8.231, 2.927, 23.248], [1.319, 7.065, 19.595], [8.23, 9.645, 21.864], [2.98, 1.628, 23.617], [4.73, 2.923, 23.25], [8.222, 2.44, 16.225], [0.924, 3.343, 18.239], [2.9, 8.332, 16.722], [2.755, 4.504, 18.158], [10.305, 8.71, 16.28], [4.727, 5.264, 18.079], [9.327, 3.481, 12.511], [3.11, 3.545, 16.42], [4.332, 2.113, 12.623], [4.764, 7.962, 15.896], [7.616, 1.528, 14.712], [7.47, 3.573, 11.118], [10.702, 4.483, 15.23], [8.399, 3.525, 11.815], [11.058, 5.674, 15.036], [1.413, 2.104, 16.264], [0.807, 3.468, 14.774], [1.227, 7.6, 15.641], [4.658, 6.087, 15.346], [4.331, 4.938, 10.63], [5.937, 10.968, 14.694], [9.923, 1.355, 16.626], [1.824, 8.714, 14.107], [4.268, 9.58, 14.589]]}, "run_times": ["melt and quench of 2 cells with the learned potential PET-MAD, 64 runs (165 atoms): 2,082 to 5,912 s each on 4 vCPUs (AMD EPYC, Intel Xeon).", "r²SCAN relaxation, 128 runs (165 atoms): 123 to 1,053 s each on 16 vCPUs (AMD EPYC, Intel Xeon).", "HSE06 single point, 4 runs (165 atoms): 531 to 640 s each on 16 vCPUs (AMD EPYC, Intel Xeon)."]}